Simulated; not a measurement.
{"formula": "CrIr3", "space_group": "P6_3/mmc", "property": "magnetic ground state among collinear orders", "method": {"name": "r²SCAN", "program": "dft", "known_error": "On metals of V to Ni other than oxides and halides in our tests, it told rightly whether a magnet has a net moment or is an antiferromagnet in 82 of 96, made strong magnets' net moments 14% too large on average, and gave moments to 13 of 22 that have no magnetic order. Its competing phases and elements may have used any of our builds. Put on one zero, their energies agreed within 0.13 meV per atom in nine of ten, but about one magnetic run in fifty ended in another state."}, "notes": ["The moments are spins alone, and a site's is that within a sphere whose radius is about 0.4 of its atom's shortest bond.", "The values with spin–orbit coupling rest on a further run, with no atom moved and the spins started along c. All the others leave it out.", "The polarisation is averaged over about 0.1 eV.", "Moments that are too large can reverse the polarisation's sign, as they do in iron.", "r²SCAN puts the magnetic metals Cr, Fe and Co too low in energy beside many of their compounds, so one that has been made can seem unstable, most of all where that element is among its competing phases.", "In our tests r²SCAN made most magnetic metals' net moments too large, a few by over half. A weak moment can be several times too large, and even a large one may not be real."], "caution": "Some of these results are doubtful; see the notes after them.", "values": {"magnetic_order": "ferromagnetic", "kind_of_order_is_decided_in_this_method": true, "net_moment_μB_per_formula_unit": 0.99, "magnetisation_T": 0.21, "site_moments_μB": {"Cr": 1.94, "Ir": -0.31}, "spin_polarisation_at_fermi_level_percent": 45, "with_spin_orbit": {"sizes_of_spin_moments_μB": {"Cr": 1.96, "Ir": 0.32}, "net_spin_moment_μB_per_formula_unit": 0.98}, "without_it_on_the_same_k_points": {"sizes_of_spin_moments_μB": {"Cr": 1.94, "Ir": 0.32}, "net_spin_moment_μB_per_formula_unit": 0.96}, "list_of_orders": [{"order": "parallel spins", "energy_meV_per_magnetic_atom": 0}, {"order": "spins opposed in half of the Cr–Cr pairs at 3.80 Å and none at 5.41 Å", "energy_meV_per_magnetic_atom": 42}, {"order": "spins opposed in all of the Cr–Cr pairs at 3.80 Å and none at 5.41 Å", "energy_meV_per_magnetic_atom": 57}, {"order": "spins opposed in 1/3 of the Cr–Cr pairs at 3.80 Å and 2/3 at 5.41 Å", "energy_meV_per_magnetic_atom": 80}]}, "structure": {"cell": {"a": 5.412, "c": 4.315}, "sites": [["Cr", "2c", "1/3", "2/3", 0.25], ["Ir", "6h", 0.8321, 0.6642, 0.25]], "relaxed_in": "r²SCAN", "starting_structure": "a calculated one from the Open Quantum Materials Database"}, "ground_state": {"method": "r²SCAN", "program": "dft", "energy_above_hull_meV_per_atom": 41}, "notes_on_the_results": {"notes": ["By their coarse meshes of k-points, the list's energies can be several meV off.", "The crystal lies 41 meV per atom above another structure of this formula, one from the Materials Project in space group Pm-3m.", "The opposed moments on Ir are too small to count in the order's name, and over 0.5 μB they would make it ferrimagnetic.", "This is the lowest state found from 13 collinear starts. The list's distances and energies, per Cr, are from rougher runs with fewer k-points, on the structure relaxed from parallel spins. With the two compared states relaxed and with the full k-points, the best other state lies 36 meV per Cr higher. The list leaves out further states, from +103 up."]}}